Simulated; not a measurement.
{"title": "Ligand's decomposition on a metal, on bare Ir(111): first Et is adsorbed alone; and in this step it breaks at its C–H bond", "sort": "ligand's decomposition on a metal", "process": "Steps of this sort occur in chemical vapour and atomic layer deposition. These molecules and this surface are one of many combinations that were calculated for comparison, and need not be a working process.", "equation": "Et* → CH₂=CH₂* + H*", "notation": "A star marks what is bound to the surface.", "surface": "bare Ir(111), carrying the product of C₂H₆ → Et* + H", "molecules": ["C₂H₆, ethane"], "series": [{"series": "on several surfaces: first Et is adsorbed alone; and in this step it breaks at its C–H bond", "what_changes": "the surface", "here": "bare Ir(111)"}, {"series": "on bare Ir(111): first L is adsorbed alone; and in this step it breaks at its C–H bond", "what_changes": "the ligand L", "here": "Et"}], "method": {"slab": "The slab was cut from the bulk crystal, with 4 atomic layers. The lowest 2 are held at the bulk's places. The cell has r²SCAN+rVV10's own lattice constants. For this record DFT relaxed all but the 32 held atoms of the slab's 71 (Ir₆₄C₂H₅), in a periodic cell of 10.84 by 10.84 Å at 120° (1.02 nm²) that is 22.5 Å high.", "dft": "Plane-wave PAW DFT in our DFT code, with a cutoff of 570 eV (around which the plane waves fade out), a 3×3 mesh of k-points shifted from Γ by 0.5 and 0.5 of a step, Gaussian smearing of 0.2 eV and a dipole correction. Structures were converged on r²SCAN+rVV10's own forces, to 0.03 eV/Å unless a doubt says otherwise, by our optimiser, in which a learned potential only chooses the next point. Each energy is then a single point with a search for lower electronic states, magnetic ones included. The values in rev-vdW-DF2 and RPBE are such single points on r²SCAN+rVV10's structures, and not those methods' own minima or saddles. RPBE has no dispersion term, so can put a state that dispersion binds, as it does a large adsorbed molecule, far too high.", "search": "Paths were searched with the potential PET-MAD (PET-MAD-S 1.6, learned from r²SCAN without spin), with D3(BJ) added. From 9 choices of reacting atoms it relaxed 212 poses with the bonds half made, tried to climb from 24 of them to saddles, and drove the bonds from 20 other starts, and found 29 paths, repeats included. The choices were of these sorts: with the ligand's H brought to an Ir atom bonded to nine Ir; with the ligand's H brought to an Ir atom bonded to one C and nine Ir. A second learned potential made 133 further searches for saddles. 5 of the lowest paths were then tried in DFT. The record gives one that runs downhill from the gas if there is one, and otherwise the lowest, preferring those without side reactions. Each saddle has a negative curvature in DFT, and was followed down on both sides. A lower path, or another reaction altogether, may exist.", "zero_point_terms": "They are harmonic, from the vibrations of 8 atoms at and around the reacting bonds, with all the others held. Each is for r²SCAN+rVV10's own states, and needn't suit a method whose value is between others.", "warnings": "The optimiser's points go through the program's interface for dynamics, which can warn of a trajectory's energy whenever the search jumps to an unrelated structure. A real change of electronic state at a given structure shows against its single point, and is then listed as a doubt."}, "known_errors": ["This sort of step passed our check against measurements. Against 3 measured barriers to breaking a C–H bond of an alkyl or of formate, on Cu and Al, with zero-point terms added, r²SCAN+rVV10 was off by 0.17 eV on average (16% of their mean size), and too low in each. On the same structures the error was 0.20 eV (19%) in rev-vdW-DF2, 0.23 eV (22%) in RPBE. Of 2 differences over 0.3 eV between those cases, r²SCAN+rVV10 had the right sign in 2, and was off by 0.21 eV (30%) on average. One reference rests on a desorption peak with an assumed prefactor, and no other bond or metal was checked.", "In 97 random steps of this kind, searched with one potential, a second search with twice the tries found a path more than 0.1 eV lower, or one with no barrier, in 16, where barriers averaged 0.9 eV. Three slower ones hadn't ended, and neither search can find a mechanism that wasn't among its routes.", "On our structures, mostly of non-metals, VASP's single points repeated 133 of r²SCAN+rVV10's barriers to 0.008 eV on average (1% of their mean size), and 159 reaction energies to 0.012 eV (1%). A finer k-mesh moved such values by under 0.01 eV on average (under 1%), and by 0.17 eV at most.", "Energies are electronic ones, extrapolated to no smearing, with no zero-point, thermal or entropy terms and no spin–orbit coupling. They hold for this slab and coverage, and the slab's size wasn't varied for this case."], "reacting_bonds": {"site_and_mechanism": "with the ligand's H brought to an Ir atom bonded to one C and nine Ir (as the search began, since a pair that it drew together doesn't meet on the path)", "bonds_to_break": ["C66–H71"], "pairs_that_the_search_drew_together": ["H71–Ir52"], "bonds_free_to_break_or_stay": ["C65–Ir52"]}, "outcome": "Three saddles were found on the path.", "values": [{"quantity": "barrier", "definition": "The energy of saddle 1 less that of the surface before the step. It's the path's largest rise from a minimum to a later saddle.", "eV": {"r²SCAN+rVV10": 0.45, "rev-vdW-DF2": 0.5, "RPBE": 0.65}, "agreement": "The slab's 2 methods with dispersion span 0.05 eV, or 11% of r²SCAN+rVV10's value.", "zero_point_term_to_add_eV": {"r²SCAN+rVV10": -0.13}}, {"quantity": "reverse barrier", "definition": "The energy of saddle 1 less that of intermediate 2. It's the largest such rise on the way back from the path's end.", "eV": {"r²SCAN+rVV10": 0.6, "rev-vdW-DF2": 0.57, "RPBE": 0.53}, "agreement": "The slab's 2 methods with dispersion span 0.03 eV, or 5% of r²SCAN+rVV10's value.", "zero_point_term_to_add_eV": {"r²SCAN+rVV10": 0.0}}, {"quantity": "reaction energy", "definition": "The energy of the path's end less that of the surface before the step. It's negative where the step releases energy. The product is the minimum in which this path ends, and may not be the lowest.", "eV": {"r²SCAN+rVV10": -0.05, "rev-vdW-DF2": 0.04, "RPBE": 0.19}, "agreement": "The slab's 2 methods with dispersion disagree on the sign, and span 0.09 eV. RPBE, without dispersion, has the opposite sign to r²SCAN+rVV10.", "zero_point_term_to_add_eV": {"r²SCAN+rVV10": -0.09}}, {"quantity": "reaction energy to the lowest product found", "definition": "The same equation's energy, to the lowest product of a separate search over sites and conformers, which a learned potential proposed and DFT relaxed. No path to that product was calculated. This case's series take this value. Its route or site, before it relaxed: with the ligand's H brought to an Ir atom bonded to one C and nine Ir. In it C65 is bonded to H68, H67, C66 and Ir53; C66 is bonded to H71, H70, C65 and Ir52; H69 is bonded to Ir63.", "eV": {"rev-vdW-DF2": -0.2, "RPBE": -0.02}}], "rate_constants": {"about": "log₁₀ of rates in s⁻¹ over one saddle at one site, by harmonic transition-state theory. Each takes its method's energies, and r²SCAN+rVV10's quantum vibrations of the atoms that the zero-point terms cover, with those under 50 cm⁻¹ raised to that. The spread is that of the methods with dispersion. It isn't the whole error, since tunnelling, other paths, anharmonic motion and the other atoms' entropy are left out. None is given where a barrier is too low for the theory, or from a molecule that the method binds by under 3kT. They haven't been checked against measurements, and aren't rates of growth or etching.", "tables": [{"of": "From the surface before the step over saddle 1.", "rates": [{"celsius": 100, "log10_per_second": {"r²SCAN+rVV10": 8.1, "rev-vdW-DF2": 7.4, "RPBE": 5.4}, "spread_in_decades": 0.7}, {"celsius": 200, "log10_per_second": {"r²SCAN+rVV10": 9.0, "rev-vdW-DF2": 8.5, "RPBE": 6.9}, "spread_in_decades": 0.5}, {"celsius": 300, "log10_per_second": {"r²SCAN+rVV10": 9.7, "rev-vdW-DF2": 9.3, "RPBE": 7.9}, "spread_in_decades": 0.4}, {"celsius": 400, "log10_per_second": {"r²SCAN+rVV10": 10.2, "rev-vdW-DF2": 9.8, "RPBE": 8.7}, "spread_in_decades": 0.4}]}, {"of": "Backwards from intermediate 2 over saddle 1.", "rates": [{"celsius": 100, "log10_per_second": {"r²SCAN+rVV10": 4.9, "rev-vdW-DF2": 5.3, "RPBE": 5.8}, "spread_in_decades": 0.4}, {"celsius": 200, "log10_per_second": {"r²SCAN+rVV10": 6.7, "rev-vdW-DF2": 7.1, "RPBE": 7.5}, "spread_in_decades": 0.4}, {"celsius": 300, "log10_per_second": {"r²SCAN+rVV10": 7.9, "rev-vdW-DF2": 8.2, "RPBE": 8.5}, "spread_in_decades": 0.3}, {"celsius": 400, "log10_per_second": {"r²SCAN+rVV10": 8.7, "rev-vdW-DF2": 9.0, "RPBE": 9.2}, "spread_in_decades": 0.3}]}]}, "notes": ["Where two minima follow each other on the path, the saddle between them wasn't located. They can differ in conformation or in bonding."], "states": {"about": "All of these are r²SCAN+rVV10's, unless a key names another method. An atom's number is its place in the cell, and a bonded neighbour is any atom within about 1.3 times the sum of the covalent radii, which at a saddle can be a mere contact. Energies count from the surface before the step, with any arriving gas far away. An imaginary wavenumber is from DFT's curvature along a direction that the optimiser's model gave, so its size is a lower limit. Stiff vibrations are the harmonic ones above 1300 cm⁻¹, of the atoms around the reacting bonds alone. A d band's centre is taken from 10 eV below the Fermi level to 5 eV above. The dipole is the whole cell's, and is positive where its positive end is on top.", "in_order": [{"state": "the surface before the step", "is": "a minimum", "energy_eV": 0.0, "lengths_Å": {"C66–H71": 1.1, "H71–Ir52": 4.07, "C65–Ir52": 2.12}, "bonded_neighbours_Å": {"Ir52": "C65 2.12, 9 Ir at 2.72 to 2.77", "C65": "H68 1.09, H67 1.09, C66 1.51, Ir52 2.12", "C66": "H70 1.10, H69 1.10, H71 1.10, C65 1.51", "H71": "C66 1.10"}, "bader_charges_e": {"Ir52": 0.08, "C65": -0.1, "C66": 0.04, "H71": 0.01}, "work_function_eV": 5.24, "d_band_centres_from_the_fermi_level_eV": {"Ir52": -2.36}, "dipole_e_Å": 0.23}, {"state": "the path's start", "is": "a minimum", "energy_eV": 0.0, "lengths_Å": {"C66–H71": 1.1, "H71–Ir52": 3.3, "C65–Ir52": 2.12}}, {"state": "intermediate 1", "is": "a minimum", "energy_eV": 0.0, "lengths_Å": {"C66–H71": 1.1, "H71–Ir52": 3.29, "C65–Ir52": 2.12}}, {"state": "saddle 1", "is": "a saddle", "energy_eV": 0.45, "lengths_Å": {"C66–H71": 1.53, "H71–Ir52": 3.58, "C65–Ir52": 2.11}, "imaginary_wavenumber_per_cm": 759, "stiff_vibrations_per_cm": [1426, 1445, 2159, 2998, 3021, 3090, 3120], "bonded_neighbours_Å": {"Ir52": "C65 2.11, 9 Ir at 2.70 to 2.76", "C65": "H68 1.09, H67 1.09, C66 1.50, Ir52 2.11", "C66": "H70 1.09, H69 1.10, C65 1.50, Ir56 2.27", "H71": "Ir56 1.61"}, "bader_charges_e": {"Ir52": 0.07, "C65": -0.09, "C66": -0.1, "H71": 0.05}, "work_function_eV": 4.93, "dipole_e_Å": 0.41, "other_bonds_since_the_reactants": "Ir56–C66 and Ir56–H71 formed"}, {"state": "intermediate 2", "is": "a minimum", "energy_eV": -0.16, "lengths_Å": {"C66–H71": 2.59, "H71–Ir52": 4.31, "C65–Ir52": 2.13}, "stiff_vibrations_per_cm": [1429, 1451, 3031, 3043, 3094, 3119], "bonded_neighbours_Å": {"Ir52": "C65 2.13, 9 Ir at 2.67 to 2.75", "C65": "H67 1.09, H68 1.09, C66 1.49, Ir52 2.13", "C66": "H69 1.09, H70 1.09, C65 1.49, Ir56 2.15", "H71": "Ir60 1.85, Ir56 1.87, Ir55 1.89"}, "bader_charges_e": {"Ir52": 0.07, "C65": -0.1, "C66": -0.1, "H71": -0.15}, "work_function_eV": 5.17, "dipole_e_Å": 0.27, "other_bonds_since_the_reactants": "Ir55–H71, Ir56–C66, Ir56–H71 and Ir60–H71 formed"}, {"state": "intermediate 3", "is": "a minimum", "energy_eV": -0.13, "lengths_Å": {"C66–H71": 2.59, "H71–Ir52": 4.3, "C65–Ir52": 2.13}, "other_bonds_since_the_reactants": "Ir56–C66, Ir56–H71, Ir57–H71 and Ir60–H71 formed"}, {"state": "saddle 2", "is": "a saddle", "energy_eV": 0.17, "lengths_Å": {"C66–H71": 3.05, "H71–Ir52": 4.26, "C65–Ir52": 2.12}, "imaginary_wavenumber_per_cm": 164, "stiff_vibrations_per_cm": [1428, 1473, 3071, 3082, 3155, 3177], "bonded_neighbours_Å": {"Ir52": "C65 2.12, C66 2.45, 9 Ir at 2.69 to 2.80", "C65": "H68 1.09, H67 1.09, C66 1.44, Ir52 2.12", "C66": "H70 1.09, H69 1.09, C65 1.44, Ir52 2.45, Ir56 2.46", "H71": "Ir57 1.86, Ir60 1.88, Ir56 1.89"}, "bader_charges_e": {"Ir52": 0.08, "C65": -0.09, "C66": -0.14, "H71": -0.12}, "work_function_eV": 4.97, "dipole_e_Å": 0.38, "other_bonds_since_the_reactants": "Ir56–C66, Ir56–H71, Ir57–H71 and Ir60–H71 formed"}, {"state": "intermediate 4", "is": "a minimum", "energy_eV": -0.08, "lengths_Å": {"C66–H71": 3.75, "H71–Ir52": 4.23, "C65–Ir52": 2.18}, "other_bonds_since_the_reactants": "Ir52–C66, Ir56–H71, Ir57–H71 and Ir60–H71 formed"}, {"state": "intermediate 5", "is": "a minimum", "energy_eV": -0.11, "lengths_Å": {"C66–H71": 2.95, "H71–Ir52": 3.3, "C65–Ir52": 2.19}, "other_bonds_since_the_reactants": "Ir52–C66, Ir53–H71, Ir56–H71 and Ir57–H71 formed"}, {"state": "saddle 3", "is": "a saddle", "energy_eV": 0.02, "lengths_Å": {"C66–H71": 3.03, "H71–Ir52": 3.55, "C65–Ir52": 2.19}, "imaginary_wavenumber_per_cm": 464, "stiff_vibrations_per_cm": [1445, 1501, 1934, 3074, 3104, 3152, 3194], "bonded_neighbours_Å": {"Ir52": "C66 2.16, C65 2.19, 9 Ir at 2.73 to 2.88", "C65": "H68 1.09, H67 1.09, C66 1.41, Ir52 2.19", "C66": "H69 1.08, H70 1.09, C65 1.41, Ir52 2.16", "H71": "Ir56 1.63"}, "bader_charges_e": {"Ir52": 0.08, "C65": -0.1, "C66": -0.08, "H71": -0.09}, "work_function_eV": 4.97, "dipole_e_Å": 0.38, "other_bonds_since_the_reactants": "Ir56–H71 formed"}, {"state": "intermediate 6", "is": "a minimum", "energy_eV": -0.07, "lengths_Å": {"C66–H71": 2.82, "H71–Ir52": 3.27, "C65–Ir52": 2.21}, "other_bonds_since_the_reactants": "Ir52–C66 and Ir56–H71 formed"}, {"state": "the path's end", "is": "a minimum", "energy_eV": -0.05, "lengths_Å": {"C66–H71": 2.65, "H71–Ir52": 3.3, "C65–Ir52": 2.21}, "stiff_vibrations_per_cm": [1451, 1506, 2192, 3087, 3107, 3171, 3201], "bonded_neighbours_Å": {"Ir52": "C66 2.16, C65 2.21, 9 Ir at 2.73 to 2.90", "C65": "H68 1.08, H67 1.09, C66 1.41, Ir52 2.21", "C66": "H69 1.08, H70 1.08, C65 1.41, Ir52 2.16", "H71": "Ir56 1.59"}, "bader_charges_e": {"Ir52": 0.09, "C65": -0.11, "C66": -0.07, "H71": -0.08}, "work_function_eV": 4.99, "dipole_e_Å": 0.37, "other_bonds_since_the_reactants": "Ir52–C66 and Ir56–H71 formed"}]}, "structures": {"about": "Positions in Å of the reacting groups and the atoms that hold them, with the vacuum along +z. The slab is periodic in its plane, so two bonded atoms may be printed a cell apart. The minima and saddles are r²SCAN+rVV10's.", "the path's start": "Ir52 1.36 3.91 12.70; Ir56 4.08 3.91 12.57; Ir57 5.43 6.26 12.57; Ir60 -4.06 3.91 12.57; C65 1.36 3.92 14.82; C66 2.59 3.30 15.48; H67 1.25 4.96 15.12; H68 0.46 3.39 15.13; H69 2.51 3.38 16.57; H70 3.51 3.81 15.18; H71 2.70 2.24 15.22", "saddle 1": "Ir52 1.37 3.91 12.67; Ir56 4.08 3.90 12.75; Ir57 5.43 6.28 12.57; Ir60 -4.04 3.91 12.57; C65 1.88 3.86 14.72; C66 3.35 4.08 14.90; H67 1.30 4.66 15.18; H68 1.55 2.89 15.11; H69 3.77 3.42 15.66; H70 3.62 5.11 15.13; H71 4.57 3.46 14.21", "saddle 2": "Ir52 1.35 3.92 12.72; Ir56 4.03 3.89 12.65; Ir57 5.42 6.30 12.60; Ir60 -4.05 3.89 12.60; C65 1.29 3.87 14.83; C66 2.73 3.89 14.74; H67 0.80 4.76 15.21; H68 0.83 2.94 15.18; H69 3.25 2.99 15.02; H70 3.21 4.82 15.03; H71 5.43 4.73 13.60", "saddle 3": "Ir52 1.34 3.91 12.84; Ir56 4.10 3.92 12.62; Ir57 5.44 6.29 12.58; Ir60 -4.04 3.91 12.56; C65 0.58 3.52 14.86; C66 1.80 4.24 14.93; H67 -0.36 4.04 15.05; H68 0.57 2.46 15.09; H69 2.70 3.72 15.21; H70 1.78 5.30 15.17; H71 4.63 4.67 13.96", "the path's end": "Ir52 1.34 3.91 12.85; Ir56 4.11 3.91 12.63; Ir57 5.43 6.28 12.56; Ir60 -4.04 3.91 12.56; C65 0.41 3.90 14.86; C66 1.82 3.94 14.95; H67 -0.16 4.80 15.06; H68 -0.11 2.97 15.07; H69 2.36 3.04 15.23; H70 2.31 4.87 15.22; H71 4.35 3.93 14.19"}, "run_times": ["search for the lowest product with the learned potential PET-MAD and D3(BJ), 2 runs (71 to 72 atoms): 115 to 363 s each on 16 vCPUs (AMD EPYC, Intel Xeon).", "first guesses at the step's saddles with the learned potential PET-MAD and D3(BJ), 2 runs (71 to 72 atoms): 157 to 230 s each on 16 vCPUs (AMD EPYC, Intel Xeon).", "relaxations with a learned potential, and not DFT, 2 runs (71 atoms): 17 to 19 s each on one shared H100.", "checks of the proposed structures with the learned potential PET-MAD and D3(BJ), 3 runs (71 to 72 atoms): 21 to 57 s each on 8 vCPUs (AMD EPYC, Intel Xeon).", "r²SCAN+rVV10 relaxation in our DFT code, with the learned potential PET-MAD choosing the steps, 9 runs (64 to 71 atoms): 104 to 488 s each on 16 vCPUs (AMD EPYC, AMD EPYC 9755, Intel Xeon, Intel Xeon 6975P-C).", "r²SCAN+rVV10 single point in our DFT code, with a search for lower electronic states, 20 runs (64 to 71 atoms): 474 to 3,134 s each on 16 vCPUs (AMD EPYC, Intel Xeon).", "r²SCAN+rVV10 relaxation of a molecule in our DFT code, with the learned potential PET-MAD choosing the steps (8 atoms): 21 s on 8 vCPUs (Intel Xeon).", "r²SCAN+rVV10 single point of a molecule in our DFT code, with a search for lower electronic states (8 atoms): 25 s on 8 vCPUs (AMD EPYC).", "search for the step's paths with the learned potential PET-MAD and D3(BJ) (71 atoms): 989 s on 16 vCPUs (Intel Xeon).", "searches for saddles and their ends with a learned potential, and not DFT, 3 runs (71 atoms): 7 to 60 s each on one shared H100.", "turning groups about their bonds, with no energies: 2 s on 4 vCPUs (Intel Xeon).", "r²SCAN+rVV10 search for saddles and their ends in our DFT code, with the learned potential PET-MAD choosing the steps (71 atoms): 19,714 s on 16 vCPUs (Intel Xeon).", "rev-vdW-DF2 single point in our DFT code, with a search for lower electronic states, 2 runs (71 atoms): 647 to 760 s each on 16 vCPUs (AMD EPYC, Intel Xeon).", "RPBE single point in our DFT code, with a search for lower electronic states, 2 runs (71 atoms): 379 to 636 s each on 16 vCPUs (AMD EPYC, Intel Xeon).", "rev-vdW-DF2 single points on 5 structures in our DFT code, with a search for lower electronic states (71 atoms): 2,049 s on 16 vCPUs (Intel Xeon).", "RPBE single points on 5 structures in our DFT code, with a search for lower electronic states (71 atoms): 1,607 s on 16 vCPUs (AMD EPYC).", "r²SCAN+rVV10 force constants by finite differences in our DFT code, 6 runs (71 atoms): 1,566 to 3,247 s each on 16 vCPUs (AMD EPYC, AMD EPYC 9755, Intel Xeon)."]}